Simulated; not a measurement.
{"material": "amorphous C₉₀Si₁₀ at 2.062 g/cm³", "nominal_atomic_percent": {"C": 90.0, "Si": 10.0}, "how_its_cells_were_made": "Learned potentials (NEPs) cooled 6 melts of about 100 atoms (starting temperature 4100 to 4700 K) at 38 to 650 K/ps, at the stated density. Of several coolings of each, the amorphous one of lowest energy was annealed by the learned potential PET-MAD. The amorphous ones were 4 from NEP89. VASP, in r²SCAN+rVV10 without spin, then relaxed each glass's atoms at 0 K. Springs hindered gas molecules from forming while it was hot. The density is an input. So fast a quench leaves far more dangling bonds than a real film has, and the composition may really crystallise or unmix.", "cell": "Number 4 of 4. One cell's values scatter about the glass's.", "atoms_in_the_cell": {"C": 90, "Si": 10}, "structure": {"method": "A learned potential's quench, last relaxed in r²SCAN+rVV10 by our DFT code.", "cubic_cell_side_angstrom": 10.312, "positions_angstrom": {"C": [[8.48, 6.47, 3.53], [0.03, 4.82, 3.26], [6.0, 9.0, 5.29], [8.44, 6.45, 9.51], [4.41, 9.56, 10.01], [9.03, 8.59, 4.86], [8.44, 9.36, 5.81], [1.83, 3.11, 2.96], [5.73, 7.86, 6.12], [8.3, 9.39, 8.09], [3.8, 4.83, 4.49], [1.98, 6.21, 0.7], [5.04, 1.39, 3.36], [1.66, 6.16, 5.19], [2.77, 1.5, 9.89], [9.14, 9.15, 7.05], [0.82, 0.17, 9.74], [4.82, 2.89, 9.89], [4.45, 6.62, 2.11], [1.65, 4.96, 10.25], [7.57, 5.59, 3.89], [6.49, 8.96, 0.79], [6.46, 0.51, 7.83], [7.02, 3.25, 8.3], [6.18, 8.08, 7.43], [2.42, 8.13, 9.71], [4.22, 8.62, 3.62], [10.13, 7.85, 5.44], [4.5, 6.23, 4.56], [4.25, 7.49, 0.93], [3.59, 1.41, 3.2], [1.39, 4.41, 3.47], [7.03, 9.85, 6.01], [8.39, 5.16, 8.98], [9.57, 4.3, 9.07], [7.4, 8.32, 0.01], [7.96, 2.53, 3.34], [6.38, 4.39, 5.7], [5.04, 8.62, 0.53], [4.14, 1.64, 9.95], [8.16, 1.23, 3.0], [3.03, 9.4, 9.65], [5.81, 0.26, 3.5], [0.98, 7.74, 7.65], [4.27, 3.74, 3.36], [6.55, 4.62, 1.33], [5.33, 9.35, 4.14], [6.45, 7.01, 8.32], [7.75, 4.39, 1.39], [0.39, 6.7, 4.81], [7.32, 7.23, 9.42], [5.47, 2.79, 3.5], [9.26, 0.93, 1.99], [7.19, 4.71, 8.42], [6.75, 3.21, 3.73], [3.16, 2.75, 3.17], [6.89, 9.42, 7.53], [7.18, 0.12, 2.92], [4.36, 7.12, 3.41], [2.12, 8.35, 2.65], [3.02, 7.21, 0.28], [1.01, 2.08, 2.44], [0.03, 8.3, 6.79], [1.35, 0.71, 2.58], [4.96, 0.55, 9.73], [10.06, 2.23, 1.65], [10.14, 8.92, 2.38], [6.68, 0.98, 6.54], [0.97, 8.01, 2.11], [2.23, 0.23, 9.64], [0.35, 4.99, 9.71], [6.08, 2.53, 9.22], [2.25, 5.13, 4.36], [9.89, 6.02, 3.83], [5.21, 6.57, 5.71], [1.94, 2.63, 9.89], [8.35, 0.31, 0.91], [0.09, 10.26, 2.37], [0.87, 6.85, 1.28], [3.05, 9.23, 3.12], [5.69, 5.43, 6.54], [6.36, 5.69, 7.83], [0.98, 8.03, 9.15], [2.57, 3.85, 10.17], [7.21, 10.1, 1.48], [0.23, 9.27, 9.59], [6.08, 1.12, 9.05], [6.9, 4.55, 4.37], [4.01, 3.97, 0.09], [2.68, 0.34, 2.98]], "Si": [[0.19, 1.94, 10.09], [10.17, 6.7, 10.07], [9.03, 2.68, 8.44], [8.47, 8.39, 3.16], [4.75, 4.82, 1.64], [6.41, 2.78, 6.54], [4.3, 4.08, 6.29], [9.13, 3.67, 2.36], [2.27, 6.51, 6.95], [8.76, 9.46, 9.86]]}}, "density": {"method": "It's an input.", "g_per_cm3": 2.06}, "pressure": {"method": "The static pressure at that density, in r²SCAN+rVV10 by our DFT code.", "known_error": "It was within 1.5 GPa of VASP's in 19 films. It depends on the quench, and isn't a prediction of a deposited film's stress.", "gpa": -1.2}, "thermal_conductivity": {"method": "Calculated by the harmonic theory of Allen and Feldman, in r²SCAN+rVV10 without spin, by our plane-wave PAW DFT code. That relaxed the cell's atoms again at its volume, to 0.003 eV/Å, and found its force constants by perturbation theory, at 500 eV and the k-point (¼, ¼, ¼). They were interpolated to 4×4×4 wavevectors. The long-ranged forces of the Born charges are left out in this cell, where the filled and empty levels at that k-point, which may be a defect's, lie within 0.5 eV, and the levels there are smeared by 0.05 eV. A mode's diffusivity sums its couplings to the others by the heat flux, and we gave that sum's delta function a Gaussian's standard deviation of 2.4 meV, which is four spacings of the lower half of the modes. The modes have Bose–Einstein statistics, and the structure is frozen at every temperature. Anharmonicity, the long free paths of sound waves, any electrons' heat and a film's interfaces are left out.", "known_error": "It failed its check, and can read far too low. For 17 films of silicon nitride, silicon and carbon at room temperature, it gave a median 0.7 of the measured value, and 0.4 to 1.0 for eight in ten. It told them apart no better than one constant does. Hydrogenated silicon came out at a third of the measured value, and a bulk diamond-like carbon at under a tenth. Three carbon films read 0.8 to 1.5 at room temperature, and 0.4 to 0.9 at 100 K.", "cautions": ["Some of these results are doubtful; see the notes after them."], "at_300_k_w_per_m_k": 1.27, "along_x_y_and_z_at_300_k_w_per_m_k": [1.48, 1.57, 0.754], "by_temperature_w_per_m_k": {"100 K": 0.376, "150 K": 0.64, "200 K": 0.885, "250 K": 1.1, "300 K": 1.27, "400 K": 1.52, "500 K": 1.69, "600 K": 1.79}, "notes_on_the_results": {"cautions": ["In this cell, halving or doubling the Gaussian changes the value at 100 K by 12%."]}}, "notes_on_the_results": {"remarks": ["2 of the 6 melts ended with crystallites or stacked layers, and are left out."]}, "run_times": ["r²SCAN+rVV10 relaxation, perturbation theory and Allen–Feldman sums in our DFT code (100 atoms): 477 s on 16 vCPUs (AMD EPYC)."]}